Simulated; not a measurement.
{"formula": "In2Se5", "space_group": "I4/m", "property": "surface energy and band edges", "of": {"face": "(1 0 1)", "termination": "Se, with In at 0.31 Å, Se at 0.63 Å and Se at 1.58 Å beneath it as cut"}, "method": {"name": "r²SCAN+rVV10 on a slab, with HSE06 for the band edges that are marked so", "program": "dft", "known_error": "In our tests on ten faces, ionisation energies were on average 0.4 eV off in HSE06 and 0.8 in r²SCAN, and up to 1.1 and 1.7 too low (MgO), and seven faces' affinities 0.3 and 0.4 eV off on average, and up to 0.9 and 1.2; the surface energy is untested."}, "notes": ["The cut breaks 5.4 In–Se (2.62 Å) bonds per nm², for the two new faces together.", "The slab is bare and stoichiometric. A learned potential (PET-OMat) chose its cut and starting positions, from which r²SCAN+rVV10 relaxed it, with its middle held. A reconstruction may have been missed.", "The remaining notes are on the crystal's structure and ground state.", "The gap in r²SCAN+rVV10 is typically 20 to 30% too narrow, by our tests."], "caution": "The crystal's structure or ground state is in some doubt; see the notes after the results.", "structure": {"cell": {"a": 7.345, "c": 7.001}, "sites": [["In", "4d", 0, 0.5, 0.25], ["Se", "2a", 0, 0, 0], ["Se", "8h", 0.1874, 0.3115, 0]], "relaxed_in": "r²SCAN+rVV10", "starting_structure": "a calculated one from the Open Quantum Materials Database", "slab": {"atoms": 28, "thickness_A": 20.3, "surface_cell": {"a": 6.26, "b": 6.26, "gamma": 108.2}}}, "values": {"surface_energy_J_per_m2": 0.44, "ionisation_energy_eV": 5.86, "electron_affinity_eV": 4.29, "ionisation_energy_hse06_eV": 6.04, "electron_affinity_hse06_eV": 4.09, "gap_at_face_eV": 1.57, "tensile_surface_stress_averaged_over_directions_N_per_m": -0.3, "outer_atoms_move_out_from_slab_middle_A": {"Se": 0.3}}, "ground_state": {"method": "r²SCAN+rVV10", "program": "dft", "energy_above_hull_meV_per_atom": 43, "magnetic_order": "none"}, "notes_on_the_results": {"notes": ["Relaxing forms new In–Se bonds of 2.78 Å in place of severed ones.", "The remaining notes are on the crystal's structure and ground state.", "Another structure of this formula, one built by analogy with a form of In₂Te₅, in space group Cc, lies 24 meV per atom below the crystal."]}, "run_times": {"this_property": ["The learned potential PET-OMat, first guess at the structure, which DFT may not use (7 atoms): 8 s on 4 vCPUs (Intel Xeon).", "The learned potential PET-OMat, screening and relaxations of candidate slabs, 3 runs (at most 128 atoms): from 39 s (1 face) to 4.0 min (12 faces) on 16 vCPUs, summing to 5.4 min.", "r²SCAN+rVV10 relaxation in a fixed cell, 6 runs (cell with vacuum): from 19 s (28 atoms, 9 k-points, 4 steps) to 52 s (56 atoms, 6 k-points, 6 steps) on 16 vCPUs (AMD EPYC), summing to 3.3 min.", "r²SCAN+rVV10 single point, 7 runs (cell with vacuum): from 15 s (21 atoms, 16 k-points) to 24 s (28 atoms, 16 k-points) on 16 vCPUs (AMD EPYC), summing to 2.2 min.", "r²SCAN+rVV10 single point, 5 runs: from 10 s (7 atoms, 63 k-points) to 20 s (28 atoms, 4 k-points, cell with vacuum) on 4 vCPUs (AMD EPYC), summing to 67 s.", "r²SCAN+rVV10 single point with band energies, 3 runs (cell with vacuum): from 40 s (42 atoms, 9 k-points, bands at 16 k-points) to 57 s (56 atoms, 6 k-points, bands at 14 k-points) on 16 vCPUs (AMD EPYC), summing to 2.4 min.", "r²SCAN+rVV10 single point with band energies, 2 runs (7 atoms, bands at 1 k-point): 6 s (45 k-points) and 6 s (32 k-points) on 4 vCPUs (AMD EPYC).", "HSE06 single point with band energies (7 atoms, 45 k-points, bands at 5 k-points): 14 s on 16 vCPUs (AMD EPYC).", "HSE06 single point, 3 runs (4 k-points, cell with vacuum): from 22 s (21 atoms) to 2.5 min (42 atoms) on 16 vCPUs (AMD EPYC), summing to 3.5 min.", "Together these used 4.6 vCPU-hours.", "These runs were for 3 cuts of its faces together."]}}